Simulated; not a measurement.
{"formula": "Rb2HgCdCl6", "space_group": "I4/m", "property": "band gap", "method": {"name": "HSE06, without phonons or spin–orbit coupling, but for the values that name the coupling", "program": "dft", "known_error": "In our tests on 31 oxides and halides of Zn, Cd, Ga, In, Ge, Sn or Sb, HSE06's gap was nearly always narrower than the measured one, by 0.55 eV on average."}, "notes": ["The change that spin–orbit coupling makes to the gap is from HSE06 made self-consistent with it.", "Coordinates of k are in the reciprocal axes of the conventional cell."], "structure": {"cell": {"a": 7.178, "c": 10.756}, "sites": [["Rb", "4d", 0, 0.5, 0.25], ["Hg", "2a", 0, 0, 0], ["Cd", "2b", 0, 0, 0.5], ["Cl", "4e", 0, 0, 0.2564], ["Cl", "8h", 0.1911, 0.3094, 0]], "relaxed_in": "r²SCAN+rVV10", "starting_structure": "a calculated one from the Alexandria database"}, "values": {"band_gap_eV": 2.33, "gap_type": "direct", "valence_top_at": "Γ", "conduction_bottom_at": "Γ", "least_direct_gap_eV": 2.33, "band_gap_with_spin_orbit_eV": 2.3, "least_direct_gap_with_spin_orbit_eV": 2.3}, "ground_state": {"method": "r²SCAN+rVV10", "program": "dft", "energy_above_hull_meV_per_atom": 24, "band_gap_eV": 1.65, "band_gap_with_spin_orbit_eV": 1.61, "magnetic_order": "none"}, "notes_on_the_results": {"notes": ["The valence bands are as high at the zone-boundary point k = (0, 0, 1), to within 0.01 eV.", "The remaining notes are on the crystal's structure and ground state.", "The crystal's relaxation began in space group P-1 with 10 atoms in the primitive cell, and ended within 0.03 Å of the higher symmetry of space group I4/m."]}, "run_times": {"this_property": ["HSE06 single point with band energies (10 atoms, 36 k-points, bands at 3 k-points): 9 s on 16 vCPUs (AMD EPYC).", "HSE06 single point (10 atoms, 16 k-points): 8 s on 16 vCPUs (Intel Xeon).", "HSE06+SOC single point (10 atoms, 16 k-points): 40 s on 16 vCPUs (Intel Xeon).", "Together these used 15 vCPU-minutes."]}}